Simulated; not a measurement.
{"formula": "Cs2NbF7", "space_group": "C2/c", "property": "spin–orbit splittings at the band edges", "method": {"name": "r²SCAN with spin–orbit coupling", "program": "dft", "known_error": "In our tests on 11 semiconductors with no atom heavier than tellurium, r²SCAN's split-off energies were typically 5% under the measured ones (in Carrier and Wei, arXiv:cond-mat/0403409), while its gaps are usually too narrow, and its spin splittings have had only one test against measurement (Sakano et al., arXiv:1205.3005)."}, "notes": ["The bands, and so the gap, were made self-consistent with spin–orbit coupling, with no atom moved.", "The crystal has an inversion, which with time reversal keeps every level twofold, so no band's spins are split.", "Coordinates of k are in the reciprocal axes of the conventional cell.", "The remaining notes are on the crystal's structure and ground state.", "The gap of a halide in r²SCAN is typically 25 to 35% too narrow, by our tests."], "values": {"r²SCAN_gap_without_the_coupling_eV": 5.22, "r²SCAN_gap_with_the_coupling_eV": 5.21, "valence_top_at": "near k = (0.06, 0.44, −0.04)", "conduction_bottom_at": "near k = (0.08, 0.58, 0)", "valence_spin_splitting_meV": 0, "valence_spin_splitting_coefficient_α_eV_Å": 0, "conduction_spin_splitting_meV": 0, "conduction_spin_splitting_coefficient_α_eV_Å": 0}, "structure": {"cell": {"a": 15.099, "b": 6.98, "c": 9.544, "beta": 131.87}, "sites": [["Cs", "8f", 0.171, 0.0245, 0.2412], ["Nb", "4e", 0, 0.5551, 0.25], ["F", "4e", 0, 0.8454, 0.25], ["F", "8f", 0.0707, 0.3743, 1.0031], ["F", "8f", 0.0982, 0.3289, 0.3985], ["F", "8f", 0.1494, 0.3892, 0.8116]], "relaxed_in": "r²SCAN", "starting_structure": "a calculated one from the Alexandria database"}, "ground_state": {"method": "r²SCAN", "program": "dft", "energy_above_hull_meV_per_atom": 21, "magnetic_order": "none"}, "notes_on_the_results": {"notes": ["Without the coupling, neither edge is a threefold level that lies clear of the other bands, so no split-off energy is given.", "The remaining notes are on the crystal's structure and ground state.", "The crystal lies 21 meV per atom above another structure of this formula, one built by analogy with a form of K₂NbF₇, in space group P2_1/c."]}, "run_times": {"this_property": ["r²SCAN+SOC single point with band energies (20 atoms, 30 k-points, with a search for the band edges over many further k-points): 21 s on 16 vCPUs (AMD EPYC)."]}}